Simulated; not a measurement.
{"formula": "Y2Ir4CuGe3", "space_group": "P-4m2", "property": "optical response and colour of a metal", "method": {"name": "r²SCAN", "program": "dft", "known_error": "In our tests on 21 metals, its reflectance near 633 nm missed the measured one by 4 percentage points in the median, but by 19 to 28 in copper, TiN and AuAl₂, and in an earlier test by 38 in VN."}, "notes": ["The spectrum is that of independent particles, without local fields or spin–orbit coupling. The free electrons' damping isn't calculated, but taken as 0.1 eV. The transitions between bands are smeared by 0.1 eV, and their lifetimes, which would smooth peaks and dips, are left out.", "A reflectance is a flat surface's at normal incidence, and the colour is that of its mirror reflection in daylight. They and ε are means over polarisations. The film is free-standing and has that mean ε, and the sunlight is AM1.5G. The sphere is far smaller than the wavelength, and a value for a range is a mean over photon energy.", "The lowest plasmon is taken as the first energy at which ε₁ rises through zero with an ε₂ under 2, or under 5 if that zero is sharp. The strongest peak of energy loss can lie far higher. Over 8 eV ε₁ often grazes zero, so the plasmon can be many eV wide, and another zero could have counted. Its energy hasn't been tested against measurement."], "values": {"unscreened_plasma_energy_of_free_electrons_eV": 3.52, "least_unscreened_plasma_energy_over_polarisations_eV": 2.46, "polarisation_of_plasmon_and_onset": "across c", "lowest_plasmon_eV": 18.65, "interband_onset_eV": null, "reflectance_percent": {"450 nm": 51, "550 nm": 50, "633 nm": 59, "650 nm": 59}, "permittivity_at_633_nm": {"ε1": -3.2, "ε2": 24}, "interband_ε2": {"0.5 eV": 42, "0.75 eV": 40, "1 eV": 31, "1.25 eV": 20, "1.5 eV": 26, "2 eV": 22, "3 eV": 12, "5 eV": 8.0}, "plasmonic_quality_−ε1/ε2_at_633_nm": 0.13, "colour_CIELAB": {"L*": 77, "a*": 5, "b*": 2, "C*": 6}, "sunlight_absorbed_by_an_opaque_piece_percent": 45, "daylight_through_a_10_nm_film_percent": 25, "width_of_hyperbolic_range_eV": 0.0, "absorption_of_a_small_sphere_in_water_um2_per_um3": {"400 to 700 nm": 16, "700 to 1350 nm": 5.0}, "mean_interband_ε2_from_800_to_2500_nm": 31}, "structure": {"cell": {"a": 4.127, "c": 10.24}, "sites": [["Y", "2g", 0, 0.5, 0.2531], ["Ir", "1a", 0, 0, 0], ["Ir", "1b", 0.5, 0.5, 0], ["Ir", "2g", 0, 0.5, 0.6343], ["Cu", "1c", 0.5, 0.5, 0.5], ["Ge", "1d", 0, 0, 0.5], ["Ge", "2g", 0, 0.5, 0.8682]], "relaxed_in": "r²SCAN", "starting_structure": "a calculated one from the Alexandria database"}, "ground_state": {"method": "r²SCAN", "program": "dft", "energy_above_hull_meV_per_atom": 49, "magnetic_order": "none"}, "notes_on_the_results": {"notes": ["The free electrons' plasma energy is 3.52 eV (3.9 across c and 2.5 along c). The plasmon is given for light polarised across c, where the crystal conducts best. That polarisation's ε₁ first rises through zero at 1.02 eV, but with an ε₂ of 20 that is too damped to count as a plasmon. The lowest zero that is sharp, or has little loss, is the plasmon at 18.65 eV.", "Up to 8 eV, the mean ε₂ of the transitions between bands has a local peak of 27 at 1.7 eV. For light polarised across c, the ε₂ of the transitions between bands is already over 1 at 0.3 eV, the lowest energy that is looked at, so no onset is given. A clear window, in which it stays under 1 just above the plasmon, is looked for only where the plasmon lies under 5 eV.", "The absorption of a small sphere of it in water has no strong, clear peak between 0.5 and 5 eV, but rises to 51 μm² per μm³ by 5 eV. The sphere's plasmon needs ε₁ near −3.5 and a small ε₂.", "From 0.3 eV, the lowest energy that is looked at, to 0.97 eV, ε₁ is negative for one polarisation and positive for another, and that is the widest of several such stretches. But to count as hyperbolic it has to be larger in size than ε₂ in both, and no such range is 0.05 eV wide. Within that stretch it comes nearest at 0.55 eV, where ε is −23 + 44i across c and 29 + 60i along c."]}, "run_times": {"this_property": ["r²SCAN single point with independent-particle optics (10 atoms, 384 k-points, 192-point k-mesh for the optics, 161 bands, k·p interpolation between the k-points): 89 s on 4 vCPUs (AMD EPYC)."]}}